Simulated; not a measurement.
{"reaction": "[Fe(C₅H₇O₂)(H₂O)₄]⁺ ⇌ [Fe(C₅H₇O₂)(OH)(H₂O)₃] + H⁺", "what": "Loss of a proton from Fe(II) with 1 × acetylacetonate, at a net charge of +1", "ligand": {"name": "acetylacetonate", "as_a_neutral_molecule": "C₅H₈O₂", "SMILES_without_its_movable_protons,_and_with_its_donors_numbered": "CC(=[O:1])[CH-:3]C(C)=[O:2]"}, "about": "An equilibrium in water at 25 °C and infinite dilution, of the sort that decides what wet etches, cleans and polishes dissolve and keep in solution. A complex here has one central atom, and is given in its lowest form found, with whatever number of bound waters that has. Ions and ligands are crossed to fill series, so many of these species would really precipitate, polymerise or react further, or form too slowly to be seen, and none of that is considered.", "series": ["Loss of a proton from M(II) with 1 × acetylacetonate, at a net charge of +1", "Loss of a proton from Fe(II) with 1 × L, at a net charge of +1", "Loss of a proton from Fe(II) with n × acetylacetonate, at a net charge of +2 − n", "Loss of a proton from Fe(II) with 1 × acetylacetonate, at a net charge of q"], "method": {"solvent": "There are two models of the water, both inside a continuum. The fuller one gives each solute 12 explicit outer waters, beyond any that are bound to its centre. The other has no outer waters. The continuum has no hydrogen bonds, and hydrates small or highly charged ions too weakly, so without outer waters a reaction that neutralises charge is often too favourable by many powers of ten.", "structures": "The learned potential OrbMol-v2, with a cheap continuum and corrections from DFT, searched the number of bound waters, the donors, the protons' places, the shape and the conformation. The lowest forms were then relaxed in B3LYP-D4 by PySCF, in C-PCM water with SMD's radii, with def2-SVP on H to F, def2-TZVP on heavier atoms (less the main groups' f functions), and diffuse functions on N, chalcogens and halogens. They were ranked by their free energy in ωB97M-V, the main method, less 8 kJ/mol for each bound water, which is our estimate of its gain from outer waters. The lowest was given outer waters, as were any close second and any likely form with one or two more bound waters, which may last only among outer ones. The lowest of those was then taken, by that method and the potential's vibrations, or by DFT's own where those were in doubt. It's used in every method. The model with no outer waters uses the form from which that cluster was begun, which needn't be its own lowest. Except under its clusters, a species is described below as it is with no outer waters.", "outer_waters": "The learned potential searched about 250 arrangements of the outer waters on that form, and B3LYP-D4 relaxed the whole of the likeliest cluster in which the solute keeps its protons and ligands. Its vibrations are from one-sided differences of DFT's forces, less the potential's estimate of their anharmonic error. A solute X has the chemical potential of X(H₂O)₁₂, less that of (H₂O)₁₂ at a twelfth of the liquid's concentration. One minimum so stands for the liquid's many arrangements. Bound waters may come off as it relaxes, which leaves more than 12 outer ones, and those further ones are subtracted at water's own chemical potential. The solute's conformation isn't searched again among the waters, so it may keep an inner hydrogen bond that they would really open. A free ligand, or an ion with only water's ligands, usually has the mean of two or three independent searches. Any CCSD(T) value with outer waters is ωB97M-V's, plus what CCSD(T) changes in the reaction without them, in which each proton is for this counted as H₃O⁺ less H₂O. There is none if a species has another form among the waters.", "free_energies": "All methods share the terms for nuclear motion: a rigid rotor with B3LYP-D4's unscaled harmonic vibrations, from differences of its forces, with Grimme's free-rotor entropy for modes under about 100 cm⁻¹. Small imaginary wavenumbers, which waters' nearly free turns often give, count as real. The terms include the spin's multiplicity and the symmetry number, which for a complex and its clusters is that of its donors on the nearest ideal polyhedron, halved if it's chiral and its ligand isn't. A linear complex has the whole molecule's, if that is larger. Other forms, conformers and orbital degeneracy aren't counted. Solutes are at 1 mol/L, and water is the pure liquid.", "energies": "Final energies are single points by PySCF, in the def2-TZVPD basis with density fitting, in SMD's continuum of water at 25 °C, with SMD18's radii for Br and I and at least 2 Å for each metal. Elements past Kr have def2's scalar-relativistic core potentials, and there is no other relativity, no spin–orbit coupling and no counterpoise correction. The second continuum is C-PCM, with 1.2 times the van der Waals radii (1.32 Å for H, and at least 2.4 Å for metals) and no surface tensions. The values in a vacuum are on the same structures. There most ions with two or more negative charges don't bind their last electrons, which only the basis holds in. Open shells are unrestricted. Several fillings of the centre's open shell were tried where its levels lie close.", "water": "With outer waters, a water molecule's chemical potential is the step from (H₂O)₁₂ to (H₂O)₁₃, by the means of about 16 searches of each. Without them, it's that of one molecule in the continuum, at 55.34 mol/L.", "protons": "With outer waters, the proton's chemical potential is calculated, as the step from (H₂O)₁₂ to H⁺(H₂O)₁₂. Without them it isn't calculated: its hydration free energy is −1112.5 kJ/mol, which Tissandier and colleagues derived from measurements (as given by Kelly, Cramer and Truhlar, J. Phys. Chem. B 111, 408).", "properties": "Charges, spins and Wiberg's bond orders are of ωB97M-V's orbitals in SMD, in intrinsic atomic orbitals that are built on the free atoms' Hartree–Fock orbitals. The frontier levels are that calculation's too, where the lowest empty one is often a diffuse state, and the dipole is about the centre of mass.", "tests": "Of 464 species that were searched again with twice the starts, 13 came out over 14 kJ/mol lower with outer waters, which is 2.5 powers of ten in a constant, and 13 as much higher. The largest fall was 25 kJ/mol. Of 925 searches of outer waters on ions that had several, 1 ended over 25 kJ/mol above their middle one, or the lower of two. Such a stray is left out, but wouldn't be noticed in a complex with a ligand, which nearly always has only one. In 189 reactions with no outer waters, ωB97M-V/def2-QZVPPD was 2.9 kJ/mol from the main method on average (4.2% of their free energies' mean size). In 189 reactions with no outer waters, ωB97M-V by Psi4 was 0.9 kJ/mol from the main method on average (1.3% of their free energies' mean size).", "runs": "The runs below include those on rival forms, whose warnings needn't apply to the forms that are used."}, "results": [{"model": "with 12 outer waters", "equation": "[Fe(C₅H₇O₂)(H₂O)₄]⁺ ⇌ [Fe(C₅H₇O₂)(OH)(H₂O)₃] + H⁺", "known_error": "Against 183 pKa values of complexes and oxoacids that were measured, or follow from measured constants, ωB97M-V's values with 12 outer waters were 1.6 powers of ten off on average (26% of their mean size), with a mean error of −0.3. The other methods' average misses were: PBE0-D3(BJ) 2.2, r²SCAN-D4 2.6, CCSD(T) 2.1 (on 81). Between like-charged cases that differ only in the ion or the ligand, the 1548 changes were off by 55% of their measured mean size, and 90% of the 1221 of a power of ten or more had the right sign. Within one oxidation state, the 563 changes were off by 80% of their measured mean size, and 85% of the 362 of a power of ten or more had the right sign. The check of ωB97M-V, whose marks were 2 powers of ten, 50% and 85%, was missed. For the 50 with this case's charges, the mean error was −0.1, with a standard deviation of 2.5. Too few have this ion or this ligand to give an error for those.", "scatter": "Independent searches of one solute's outer waters scatter by about 6 kJ/mol, which here is a standard deviation of about 1.4 in the value.", "pKa": {"ωB97M-V": 9.3, "PBE0-D3(BJ)": 7.9, "r²SCAN-D4": 6.9}, "agreement": "The 3 methods agree in sign, and span 2.4, or 26% of ωB97M-V's value. They share the structures and the model of the water, whose errors aren't in that spread."}, {"model": "with no outer waters", "equation": "[Fe(C₅H₇O₂)(H₂O)₄]⁺ ⇌ [Fe(C₅H₇O₂)(OH)(H₂O)₂] + H₂O + H⁺", "known_error": "Against 184 pKa values of complexes and oxoacids that were measured, or follow from measured constants, ωB97M-V's values with no outer waters were 3.7 powers of ten off on average (61% of their mean size), with a mean error of −1.6. The other methods' average misses were: PBE0-D3(BJ) 3.7, r²SCAN-D4 3.6, LC-ωPBE-D3(BJ) 3.8, CCSD(T) 4.3 (on 98). Between like-charged cases that differ only in the ion or the ligand, the 1583 changes were off by 91% of their measured mean size, and 87% of the 1256 of a power of ten or more had the right sign. Within one oxidation state, the 564 changes were off by 118% of their measured mean size, and 85% of the 363 of a power of ten or more had the right sign. The check of ωB97M-V, whose marks were 2 powers of ten, 50% and 85%, was missed. For the 50 with this case's charges, the mean error was −2.6, with a standard deviation of 3.1. Too few have this ion or this ligand to give an error for those.", "pKa": {"ωB97M-V": 9.6, "PBE0-D3(BJ)": 11.7, "r²SCAN-D4": 10.9, "LC-ωPBE-D3(BJ)": 11.5}, "agreement": "The 4 methods agree in sign, and span 2.1, or 22% of ωB97M-V's value. They share the structures and the model of the water, whose errors aren't in that spread.", "in_another_continuum": {"ωB97M-V in C-PCM": 9.9}}], "free_energy's_parts_kJ_per_mol": {"ωB97M-V energy in a vacuum": 1128.5, "ωB97M-V SMD solvation": 121.2, "the protons' cited hydration": -1112.5, "B3LYP-D4 nuclear motion, with spin and symmetry": -82.3, "total with no outer waters": 54.9, "ωB97M-V change to the model with outer waters": -1.6, "total with 12 outer waters": 53.3}, "species": [{"species": "[Fe(C₅H₇O₂)(H₂O)₄]⁺", "spin": "quintet", "spins_tried": ["quintet"], "ωB97M-V_⟨S²⟩": 6.009, "coordination_number": 6, "shape": "octahedral", "opposite_each_other": ["H₂O and H₂O", "H₂O and carbonyl O of C₅H₇O₂", "H₂O and carbonyl O of C₅H₇O₂"], "bonds_to_the_centre": [{"donor": "carbonyl O of C₅H₇O₂", "B3LYP-D4_lengths_Å": [2.035, 2.04], "ωB97M-V_bond_orders": [0.23, 0.23]}, {"donor": "H₂O", "B3LYP-D4_lengths_Å": [2.182, 2.193, 2.204, 2.205], "ωB97M-V_bond_orders": [0.14, 0.14, 0.14, 0.14]}], "ωB97M-V_charges_e": {"Fe": 1.42, "C₅H₇O₂": -0.74, "H₂O, on average": 0.08}, "ωB97M-V_spin_on_the_centre": 3.77, "most_positive_proton": {"on": "O", "ωB97M-V_charge_e": 0.432, "B3LYP-D4_bond_length_Å": 0.971}, "ωB97M-V_levels_eV": {"highest filled": -8.371, "lowest empty": 0.506}, "ωB97M-V_dipole_D": 6.39, "ωB97M-V_SMD_solvation_energy_kJ_per_mol": -283.9, "B3LYP-D4_zero_point_energy_kJ_per_mol": 545.1, "symmetry_number": 2, "searched": {"relaxations by the learned potential": 660, "constitutions ranked by DFT": 58, "forms that DFT began to relax": 11}, "other_forms": [{"form": "[Fe(C₅H₇O₂)(H₂O)₃]⁺", "spin": "quintet", "shape": "trigonal bipyramidal", "donors": {"carbonyl O of C₅H₇O₂": 2, "H₂O": 3}, "free_energy_above_it_with_no_outer_waters_kJ_per_mol": {"ωB97M-V": 14.2, "PBE0-D3(BJ)": 10.2, "r²SCAN-D4": 16.4, "LC-ωPBE-D3(BJ)": 8.6}}], "B3LYP-D4_harmonic_wavenumbers_cm⁻¹": "36 44 66 74 83 84 86 98 113 114 117 126 133 157 163 171 173 201 213 233 254 280 282 311 351 354 364 368 415 425 478 507 517 520 556 573 665 675 808 954 954 1025 1026 1036 1037 1215 1291 1355 1360 1375 1424 1424 1431 1439 1551 1575 1578 1581 1581 1592 3031 3032 3106 3106 3152 3153 3216 3754 3755 3756 3757 3829 3830 3832 3833", "B3LYP-D4_atoms_Å": "Fe 0.000 0.000 0.000; C 2.070 -0.387 3.824; C 1.062 0.113 2.821; O 1.146 -0.382 1.643; C 0.107 1.071 3.214; C -0.890 1.616 2.382; C -1.845 2.640 2.941; O -1.056 1.304 1.152; H 3.088 -0.187 3.449; H 1.972 -1.480 3.923; H 1.949 0.079 4.810; H 0.142 1.418 4.246; H -1.652 2.863 3.998; H -2.879 2.272 2.829; H -1.768 3.569 2.353; O -1.361 -1.704 0.324; O -1.258 0.429 -1.731; O 1.346 1.532 -0.837; O 1.167 -1.400 -1.220; H -2.258 -1.463 0.602; H -1.053 -2.344 0.986; H -0.808 0.826 -2.494; H -1.765 -0.316 -2.091; H 1.027 2.444 -0.742; H 2.241 1.537 -0.462; H 2.118 -1.217 -1.280; H 1.100 -2.335 -0.968", "its_clusters_with_outer_waters": [{"hydrogen_bonds_given_to_the_outer_waters": 8, "hydrogen_bonds_taken_from_them": 5, "ωB97M-V_charge_on_them_e": 0.26, "B3LYP-D4_bonds_to_the_centre_Å": {"carbonyl O of C₅H₇O₂": [2.073, 2.088], "H₂O": [2.16, 2.179, 2.183, 2.235]}, "ωB97M-V_chemical_potential_less_that_with_no_outer_waters_kJ_per_mol": -17.1}], "the_first_cluster's_B3LYP-D4_atoms_Å": "Fe 0.000 0.000 0.000; C 1.378 -0.779 4.104; C 0.581 -0.157 2.988; O 0.799 -0.616 1.811; C -0.347 0.858 3.288; C -1.199 1.507 2.377; C -2.168 2.542 2.881; O -1.224 1.273 1.114; H 2.452 -0.721 3.866; H 1.120 -1.849 4.180; H 1.190 -0.296 5.071; H -0.429 1.154 4.333; H -2.092 2.694 3.965; H -3.194 2.232 2.627; H -1.983 3.497 2.364; O -1.386 -1.749 0.111; O -1.086 0.713 -1.749; O 1.508 1.577 -0.043; O 1.244 -1.050 -1.420; H -2.020 -1.666 0.869; H -0.924 -2.614 0.228; H -0.502 0.811 -2.530; H -1.821 0.112 -2.006; H 1.370 2.282 -0.720; H 2.443 1.275 -0.152; H 2.151 -1.287 -1.100; H 0.894 -1.891 -1.804; O 2.172 -2.901 1.498; H 2.525 -3.212 2.346; H 1.708 -2.041 1.692; O 3.681 -1.985 -0.589; H 3.276 -2.406 0.206; H 3.680 -2.677 -1.293; O 0.591 -3.532 -2.301; H -0.114 -3.762 -2.924; H 0.316 -3.887 -1.420; O 3.334 -3.910 -2.534; H 3.640 -3.660 -3.419; H 2.352 -3.837 -2.571; O 0.051 -4.072 0.296; H -0.283 -4.872 0.727; H 0.853 -3.785 0.804; O 4.098 0.717 -0.282; H 4.044 -0.250 -0.463; H 4.535 1.096 -1.059; O -3.260 -1.285 2.037; H -3.642 -0.563 1.481; H -3.954 -1.958 2.093; O -3.133 -1.074 -1.848; H -3.413 -1.690 -2.541; H -2.554 -1.579 -1.228; O -3.857 0.752 0.254; H -2.945 1.062 0.437; H -3.772 0.212 -0.556; O 1.102 0.895 -3.426; H 1.348 0.154 -2.826; H 1.123 0.531 -4.324; O 0.893 3.406 -2.000; H -0.007 3.487 -1.607; H 0.842 2.681 -2.652; O -1.432 3.621 -0.494; H -2.276 3.574 -0.966; H -1.409 2.803 0.049"}, {"species": "[Fe(C₅H₇O₂)(OH)(H₂O)₂]", "spin": "quintet", "spins_tried": ["quintet"], "ωB97M-V_⟨S²⟩": 6.009, "coordination_number": 5, "shape": "distorted trigonal bipyramidal", "opposite_each_other": ["H₂O and carbonyl O of C₅H₇O₂"], "bonds_to_the_centre": [{"donor": "carbonyl O of C₅H₇O₂", "B3LYP-D4_lengths_Å": [2.022, 2.084], "ωB97M-V_bond_orders": [0.23, 0.19]}, {"donor": "OH", "B3LYP-D4_lengths_Å": [1.932], "ωB97M-V_bond_orders": [0.38]}, {"donor": "H₂O", "B3LYP-D4_lengths_Å": [2.169, 2.287], "ωB97M-V_bond_orders": [0.15, 0.11]}], "ωB97M-V_charges_e": {"Fe": 1.39, "C₅H₇O₂": -0.75, "OH": -0.78, "H₂O, on average": 0.07}, "ωB97M-V_spin_on_the_centre": 3.75, "most_positive_proton": {"on": "O", "ωB97M-V_charge_e": 0.432, "B3LYP-D4_bond_length_Å": 0.971}, "ωB97M-V_levels_eV": {"highest filled": -8.032, "lowest empty": 0.632}, "ωB97M-V_dipole_D": 8.39, "ωB97M-V_SMD_solvation_energy_kJ_per_mol": -132.0, "B3LYP-D4_zero_point_energy_kJ_per_mol": 448.9, "symmetry_number": 0.5, "searched": {"relaxations by the learned potential": 220, "constitutions ranked by DFT": 24, "forms that DFT began to relax": 9}, "other_forms": [{"form": "[Fe(C₅H₇O₂)(OH)(H₂O)]", "spin": "quintet", "shape": "tetrahedral", "donors": {"carbonyl O of C₅H₇O₂": 2, "H₂O": 1, "OH": 1}, "free_energy_above_it_with_no_outer_waters_kJ_per_mol": {"ωB97M-V": 4.4, "PBE0-D3(BJ)": -3.1, "r²SCAN-D4": -2.2, "LC-ωPBE-D3(BJ)": -3.9}}], "B3LYP-D4_harmonic_wavenumbers_cm⁻¹": "31 42 64 81 86 103 107 120 127 141 148 168 175 187 195 217 239 254 278 331 355 415 420 454 484 504 557 572 586 663 674 807 953 954 1025 1026 1036 1037 1215 1287 1356 1360 1387 1424 1424 1430 1447 1548 1575 1582 1596 3031 3032 3104 3106 3152 3152 3213 3757 3761 3820 3833 3837", "B3LYP-D4_atoms_Å": "Fe 0.000 0.000 0.000; C 3.390 2.713 0.259; C 2.604 1.442 0.452; O 1.419 1.440 -0.046; C 3.187 0.365 1.138; C 2.560 -0.875 1.401; C 3.318 -1.937 2.159; O 1.374 -1.170 1.042; H 3.465 2.935 -0.818; H 2.845 3.552 0.724; H 4.398 2.655 0.689; H 4.205 0.498 1.504; H 2.754 -2.208 3.067; H 3.387 -2.846 1.539; H 4.328 -1.614 2.443; O -1.579 -0.572 0.955; O -1.149 1.425 -1.371; O 0.285 -1.110 -1.842; H 1.024 -1.738 -1.851; H -2.408 -0.178 0.650; H -1.905 1.011 -1.818; H 0.362 -0.604 -2.667; H -1.525 2.191 -0.910", "forms_compared_with_outer_waters": {"about": "Each is from its own search, and as DFT left it. Their free energies are by ωB97M-V and the learned potential's vibrations, and are unsure by about 10 kJ/mol. ", "forms": [{"form": "[Fe(C₅H₇O₂)(OH)(H₂O)₃]", "spin": "quintet", "shape": "octahedral", "donors": {"carbonyl O of C₅H₇O₂": 2, "OH": 1, "H₂O": 3}, "free_energy_kJ_per_mol": 0}, {"form": "[Fe(C₅H₇O₂)(OH)(H₂O)₂]", "spin": "quintet", "shape": "trigonal bipyramidal", "donors": {"carbonyl O of C₅H₇O₂": 2, "OH": 1, "H₂O": 2}, "free_energy_kJ_per_mol": 12}]}, "its_clusters_with_outer_waters": [{"its_form_in_this_cluster": {"form": "[Fe(C₅H₇O₂)(OH)(H₂O)₃]", "spin": "quintet", "shape": "octahedral", "donors": {"carbonyl O of C₅H₇O₂": 2, "OH": 1, "H₂O": 3}}, "hydrogen_bonds_given_to_the_outer_waters": 6, "hydrogen_bonds_taken_from_them": 6, "ωB97M-V_charge_on_them_e": -0.1, "B3LYP-D4_bonds_to_the_centre_Å": {"carbonyl O of C₅H₇O₂": [2.064, 2.111], "OH": [2.007], "H₂O": [2.228, 2.275, 2.293]}, "ωB97M-V_chemical_potential_less_that_with_no_outer_waters_kJ_per_mol": -34.9}], "the_first_cluster's_B3LYP-D4_atoms_Å": "Fe 0.000 0.000 0.000; C 3.089 3.094 0.417; C 2.499 1.708 0.396; O 1.257 1.635 0.073; C 3.308 0.604 0.709; C 2.906 -0.750 0.685; C 3.916 -1.827 0.996; O 1.727 -1.144 0.407; H 2.995 3.542 -0.586; H 2.507 3.727 1.107; H 4.144 3.098 0.719; H 4.346 0.810 0.967; H 3.558 -2.420 1.853; H 3.989 -2.513 0.136; H 4.910 -1.422 1.222; O -1.208 -1.603 -0.001; O -1.755 1.316 -0.603; O 0.360 -0.232 -2.253; H 0.778 -1.124 -2.329; H -1.163 -2.061 -0.850; H -2.362 1.384 0.169; H -0.541 -0.318 -2.641; H -1.402 2.216 -0.811; O -0.517 0.378 2.134; H -1.489 0.495 2.189; H -0.282 -0.386 2.716; O -3.356 -2.663 -2.168; H -3.652 -2.476 -1.252; H -3.036 -1.785 -2.478; O -3.545 -3.714 2.396; H -2.563 -3.674 2.256; H -3.680 -3.461 3.321; O 1.397 -2.750 -1.908; H 1.517 -2.438 -0.987; H 0.552 -3.250 -1.916; O 0.944 2.212 -3.447; H 0.552 2.181 -4.332; H 0.819 1.305 -3.081; O -2.337 -0.153 -2.831; H -2.309 0.444 -2.042; H -2.695 0.380 -3.557; O -0.897 -3.442 1.816; H -0.995 -2.728 1.101; H -0.535 -4.218 1.331; O -0.078 -5.486 0.119; H -0.448 -5.058 -0.689; H 0.881 -5.486 -0.020; O -0.225 3.498 -1.238; H 0.065 3.203 -2.129; H 0.396 2.999 -0.655; O 0.338 -1.797 3.560; H -0.052 -1.931 4.436; H -0.059 -2.503 2.986; O -3.752 -1.611 0.522; H -2.756 -1.585 0.324; H -3.832 -2.317 1.200; O -1.062 -4.173 -2.124; H -1.056 -4.708 -2.932; H -1.921 -3.673 -2.144; O -3.242 0.809 1.652; H -3.593 -0.058 1.321; H -3.975 1.252 2.104"}], "run_times": ["a search by a learned potential (OrbMol-v2, with a cheap continuum), with single points by B3LYP-D4 in C-PCM water in PySCF (30 atoms): 526 s on 16 vCPUs (AMD EPYC).", "relaxation of the likeliest forms by B3LYP-D4 in C-PCM water, in PySCF, 3 runs (26 to 30 atoms): 883 to 2,508 s each on 16 vCPUs (AMD EPYC, Intel Xeon).", "a search by a learned potential (OrbMol-v2, with a cheap continuum), with single points and forces by B3LYP-D4 in C-PCM water in PySCF, 3 runs (29 to 30 atoms): 869 to 1,091 s each on 16 vCPUs (AMD EPYC).", "a search by a learned potential (OrbMol-v2, with a cheap continuum), with single points by B3LYP-D4 in C-PCM water in PySCF (3 atoms): 18 s on 8 vCPUs (AMD EPYC).", "relaxation of the likeliest forms by B3LYP-D4 in C-PCM water, in PySCF (3 atoms): 17 s on 4 vCPUs (AMD EPYC).", "vibrations by B3LYP-D4 in C-PCM water, in PySCF (3 atoms): 5 s on 4 vCPUs (AMD EPYC).", "def2-TZVPD single points in PySCF, in four functionals in SMD water, and in ωB97M-V also in C-PCM and a vacuum, 10 runs (3 to 27 atoms): 11 to 1,672 s each on 4 vCPUs (AMD EPYC, Intel Xeon).", "def2-TZVPD single points in PySCF, in four functionals in SMD water, and in ωB97M-V also in C-PCM and a vacuum, 2 runs (30 atoms): 1,096 to 1,259 s each on 8 vCPUs (AMD EPYC).", "vibrations by B3LYP-D4 in C-PCM water, in PySCF, 5 runs (20 to 27 atoms): 392 to 1,710 s each on 16 vCPUs (AMD EPYC, Intel Xeon).", "a search of outer waters by a learned potential (OrbMol-v2, with a cheap continuum), 3 runs (59 to 63 atoms): 983 to 1,340 s each on 32 vCPUs (AMD EPYC, Intel Xeon).", "relaxation with outer waters by B3LYP-D4 in C-PCM water, in PySCF, 3 runs (59 to 63 atoms): 1,273 to 1,482 s each on 32 vCPUs (AMD EPYC).", "vibrations with outer waters by B3LYP-D4 in C-PCM water, in PySCF, 10 runs (62 to 63 atoms): 1,651 to 3,619 s each on 32 vCPUs (AMD EPYC, Intel Xeon).", "def2-TZVPD single points in PySCF, in three functionals in SMD water, 3 runs (59 to 63 atoms): 1,211 to 1,680 s each on 32 vCPUs (AMD EPYC, Intel Xeon).", "relaxation of the likeliest forms by B3LYP-D4 in C-PCM water, in PySCF (23 atoms): 470 s on 8 vCPUs (AMD EPYC).", "a search for forms with more bound waters by a learned potential (OrbMol-v2, with a cheap continuum), with single points by B3LYP-D4 in C-PCM water in PySCF (26 atoms): 186 s on 8 vCPUs (AMD EPYC)."]}